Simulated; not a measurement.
{"formula": "TlBH4", "space_group": "F-43m", "property": "relaxed structure and formation energy", "method": {"name": "r²SCAN", "program": "our DFT code", "known_error": "On compounds other than oxides and halides in our tests, it missed measured formation enthalpies by 0.06 eV per atom and volumes by 1.6% on average. Its competing phases and elements may have used any of our builds. Put on one zero, their energies agreed within 0.13 meV per atom in nine of ten, but about one magnetic run in fifty ended in another state."}, "notes": ["A learned potential took the relaxation's first steps, and DFT finished it. No distortion of lower symmetry was looked for, except any that an order of spins or orbitals brings, so the crystal may be unstable against one.", "The values with spin–orbit coupling rest on a further run, with no atom moved. All the others leave it out. In our tests on six compounds, our DFT code and VASP differed by 0.01 eV per atom on average in the coupling's effect on the formation energy.", "The hull is built from a list of measured and predicted phases of these elements, in the same method. Most of those were relaxed by a learned potential and then loosely by DFT, which in a few left the potential's cell as it was.", "Without spin–orbit coupling, which lowers free atoms of Tl, Pb, Bi and Po, the cohesive energy is too high.", "The formation energy leaves out zero-point energy, which matters with so much hydrogen.", "The formation energy is relative to hcp Tl, α-rhombohedral B and H₂ molecules.", "Our list of phases has no other structure of this formula, so none was compared.", "The gap in r²SCAN is typically 20 to 30% too narrow, by our tests.", "With spin–orbit coupling a gap in r²SCAN is usually too narrow, so it needn't be nearer the real one than the gap without."], "values": {"formation_energy_eV_per_atom": -0.078, "energy_above_hull_meV_per_atom": 8, "cohesive_energy_eV_per_atom": 3.01, "band_gap_eV": 4.32, "gap_is_direct": true, "least_direct_gap_eV": 4.32, "density_g_per_cm3": 4.66, "volume_Å3_per_atom": 13.01, "magnetic_order": "none", "formation_energy_with_spin_orbit_eV_per_atom": -0.047, "band_gap_with_spin_orbit_eV": 3.87, "least_direct_gap_with_spin_orbit_eV": 3.94, "dimensions_of_bonding": 3, "is_polar": false, "nearest_neighbours_Å": {"B–H": 1.23, "Tl–H": 2.86}, "neighbours": {"Tl": "12 H at 2.86 Å", "B": "4 H at 1.23 Å", "H": "1 B at 1.23 Å and 3 Tl at 2.86 Å"}, "lowest_mixture_of_other_formulas": [{"formula": "H2", "share_of_atoms": 0.5}, {"formula": "Tl2B12H12", "space_group": "Fm-3", "share_of_atoms": 0.361, "formation_energy_eV_per_atom": -0.24, "structure_is_from": "the Materials Project"}, {"formula": "Tl", "share_of_atoms": 0.139}], "energy_above_that_mixture_meV_per_atom": 8}, "structure": {"cell": {"a": 6.784}, "sites": [["Tl", "4a", 0, 0, 0], ["B", "4b", 0.5, 0.5, 0.5], ["H", "16e", 0.3955, 0.3955, 0.3955]], "relaxed_in": "r²SCAN", "before_relaxation": {"source": "a calculated one, made by putting other elements into a structure from the Materials Project or the Crystallography Open Database and relaxing it with the learned potential PET-OMat", "space_group": "F-43m", "cell": {"a": 6.846}, "sites": [["Tl", "4a", 0, 0, 0], ["B", "4b", 0.5, 0.5, 0.5], ["H", "16e", 0.3959, 0.3959, 0.3959]]}}, "notes_on_the_results": {"notes": ["Through its 12 H, Tl shares edges with 12 Tl and 6 B. Through its 4 H, B shares edges with 6 Tl.", "No moments survive from a start with parallel spins.", "The band gap is direct, at L."]}, "run_times": {"relaxation_and_ground_state": ["Our DFT code, r²SCAN single point, 2 runs (6 atoms): 5 s (5×5×5 k-mesh, spin-polarised) and 6 s (4×4×4 k-mesh) on 4 vCPUs (Intel Xeon).", "Our DFT code, r²SCAN relaxation, 2 runs (6 atoms): 5 s (8×8×8 k-mesh, 2 steps) and 10 s (5×5×5 k-mesh, 6 steps) on 4 vCPUs (Intel Xeon).", "Our DFT code, r²SCAN single point with band energies, 3 runs (6 atoms, 5×5×5 k-mesh): from 2 s (bands at 13 k-points) to 5 s (bands at 47 k-points) on 4 vCPUs, summing to 11 s.", "Our DFT code, r²SCAN+SOC single point with band energies, 2 runs (6 atoms, 4×4×4 k-mesh): 9 s (bands at 7 k-points) and 10 s (with a search for the band edges over many further k-points) on 4 vCPUs (Intel Xeon).", "Together these used 3.7 vCPU-minutes."]}}